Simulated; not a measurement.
{"formula": "W7MoSe16", "space_group": "P-6m2", "property": "surface energy and band edges", "of": {"face": "(0 0 0 1)", "terminations": ["4 Se, with 4 W at 1.67 Å beneath it as cut", "4 Se, with W3Mo at 1.66 Å beneath it as cut"]}, "method": {"name": "r²SCAN+rVV10 on a slab, with HSE06 for the band edges that are marked so", "program": "dft", "known_error": "In our tests on ten faces, ionisation energies were on average 0.4 eV off in HSE06 and 0.8 in r²SCAN, and up to 1.1 and 1.7 too low (MgO), and seven faces' affinities 0.3 and 0.4 eV off on average, and up to 0.9 and 1.2; the surface energy is untested."}, "notes": ["Layers, chains or molecules can stay where they began, with forces under the limit, so the outer atoms' moves are unsure.", "The cut breaks no bond between nearest neighbours.", "The slab's two sides differ, so its energy and stress are their means, and any pair of numbers is in the order of the terminations.", "The slab is bare and stoichiometric. A learned potential (PET-OMat) chose its cut, and r²SCAN+rVV10 relaxed it from the crystal's own positions, with its middle held. A reconstruction may have been missed.", "The values leave out spin–orbit coupling."], "caution": "The crystal's structure or ground state is in some doubt; see the notes after the results.", "structure": {"cell": {"a": 6.602, "c": 13.143}, "sites": [["W", "1a", 0, 0, 0], ["W", "3j", 0.5, 0.5, 0], ["W", "3k", 0.8327, 0.1673, 0.5], ["Mo", "1d", "1/3", "2/3", 0.5], ["Se", "2g", 0, 0, 0.3737], ["Se", "2h", "1/3", "2/3", 0.1267], ["Se", "6n", 0.5001, 0.4999, 0.3734], ["Se", "6n", 0.8333, 0.1667, 0.1267]], "relaxed_in": "r²SCAN+rVV10", "starting_structure": "an ordered model of a disordered alloy, made by putting other elements into a structure from the Materials Project or the Crystallography Open Database and relaxing it with the learned potential PET-OMat", "slab": {"atoms": 48, "thickness_A": 26.3, "surface_cell": {"a": 6.6, "b": 6.6, "gamma": 120.0}}}, "values": {"mean_surface_energy_J_per_m2": 0.2, "cleavage_energy_meV_per_A2": 24.7, "ionisation_energy_eV": [5.05, 5.06], "electron_affinity_eV": [3.96, 3.97], "ionisation_energy_hse06_eV": [5.2, 5.21], "electron_affinity_hse06_eV": [3.73, 3.73], "mean_tensile_surface_stress_averaged_over_directions_N_per_m": 0.0, "outer_atoms_move_out_from_slab_middle_A": [{"Se": 0.0}, {"Se": 0.0}]}, "ground_state": {"method": "r²SCAN+rVV10", "program": "dft", "energy_above_hull_meV_per_atom": 0, "magnetic_order": "none"}, "notes_on_the_results": {"notes": ["The remaining notes are on the crystal's structure and ground state.", "At its size, the gap in r²SCAN+rVV10 is typically 20 to 40% too narrow, by our tests, and can be under half the real one."]}, "run_times": {"this_property": ["The learned potential PET-OMat, first guess at the structure, which DFT may not use (24 atoms): 12 s on 4 vCPUs (AMD EPYC).", "The learned potential PET-OMat, screening and relaxations of candidate slabs, 2 runs: 2.9 min (at most 176 atoms, 2 faces) and 3.9 min (at most 128 atoms, 12 faces) on 16 vCPUs (AMD EPYC).", "r²SCAN+rVV10 single point, 2 runs (48 atoms, 16 k-points, cell with vacuum): 19 to 25 s each on 16 vCPUs (AMD EPYC).", "r²SCAN+rVV10 single point, 3 runs (24 atoms): from 13 s (4 k-points, cell with vacuum) to 25 s (32 k-points) on 4 vCPUs (AMD EPYC), summing to 58 s.", "r²SCAN+rVV10 relaxation in a fixed cell, 2 runs (9 k-points, cell with vacuum): 14 s (24 atoms, 4 steps) and 31 s (48 atoms, 2 steps) on 16 vCPUs (AMD EPYC).", "r²SCAN+rVV10 single point with band energies (48 atoms, 16 k-points, bands at 7 k-points, cell with vacuum): 29 s on 16 vCPUs (AMD EPYC).", "r²SCAN+rVV10 single point with band energies (24 atoms, 32 k-points, bands at 1 k-point): 27 s on 4 vCPUs (AMD EPYC).", "HSE06 single point with band energies (24 atoms, 32 k-points, bands at 3 k-points): 57 s on 32 vCPUs (AMD EPYC).", "HSE06 single point (24 atoms, 4 k-points, cell with vacuum): 93 s on 16 vCPUs (AMD EPYC).", "Together these used 3.4 vCPU-hours."]}}